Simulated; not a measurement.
{"formula": "Sc2FeNiC", "space_group": "P4/mmm", "property": "relaxed structure and formation energy", "method": {"name": "r²SCAN", "program": "dft", "known_error": "On magnetic metals in our tests, it missed measured formation enthalpies by 0.08 eV per atom and volumes by 2% on average. Its competing phases and elements may have used any of our builds. Put on one zero, their energies agreed within 0.13 meV per atom in nine of ten, but about one magnetic run in fifty ended in another state."}, "notes": ["A learned potential took the relaxation's first steps, and DFT finished it. No distortion of lower symmetry was looked for, except any that an order of spins or orbitals brings, so the crystal may be unstable against one.", "The hull is built from a list of measured and predicted phases of these elements, in the same method. Most of those were relaxed by a learned potential and then loosely by DFT, which in a few left the potential's cell as it was.", "In our tests the cohesive energies of 22 transition metals missed by 0.4 eV per atom on average, and a compound carries its elements' errors in proportion.", "The states at the Fermi level are averaged over about 0.1 eV.", "Our list of phases has no other structure of this formula, so none was compared.", "r²SCAN puts the magnetic metals Cr, Fe and Co too low in energy beside many of their compounds, so one that has been made can seem unstable, most of all where that element is among its competing phases. In our tests, the formation energies of CoSb, Co₂P, Zr₂Co, HfCo₂, FeGe, FeSi and Cr₃Si lay about 0.1 to 0.2 eV per atom above measured ones, but those of Pt's alloys with Cr or Fe (CrPt₃, FePt, FePt₃ and Fe₃Pt) lay about as far below.", "r²SCAN can give a metal moments that are too large, or that the real one lacks, and can choose the wrong order."], "values": {"formation_energy_eV_per_atom": -0.309, "energy_above_hull_meV_per_atom": 153, "cohesive_energy_eV_per_atom": 5.31, "band_gap_eV": 0.0, "states_at_fermi_level_per_eV_per_atom": 0.65, "unenhanced_sommerfeld_coefficient_mJ_per_K2_per_mol_of_atoms": 1.53, "density_g_per_cm3": 4.9, "volume_Å3_per_atom": 14.67, "magnetic_order": "antiferromagnetic", "kind_of_order_is_decided_in_this_method": true, "net_moment_μB_per_formula_unit": 0.0, "dimensions_of_bonding": 3, "is_polar": false, "nearest_neighbours_Å": {"Fe–C": 1.8, "Sc–C": 2.26, "Sc–Ni": 2.89}, "neighbours": {"Sc": "2 C at 2.26 Å (180° apart), 4 Fe at 2.89 Å, 4 Ni at 2.89 Å and 6 Sc (4 at 3.19 and 2 at 3.60 Å)", "Fe": "2 C at 1.80 Å (180° apart), 8 Sc at 2.89 Å and 4 Ni at 3.19 Å", "Ni": "8 Sc at 2.89 Å and 4 Fe at 3.19 Å", "C": "2 Fe at 1.80 Å (180° apart) and 4 Sc at 2.26 Å [CFe₂Sc₄ octahedron]"}, "shortest_distances_of_other_pairs_Å": {"Fe–Fe": 3.6, "Ni–Ni": 3.6}, "lowest_mixture_of_other_formulas": [{"formula": "Sc4C3", "space_group": "I-43d", "share_of_atoms": 0.467, "formation_energy_eV_per_atom": -0.641, "structure_is_from": "the Materials Project"}, {"formula": "ScNi2", "space_group": "Fd-3m", "share_of_atoms": 0.3, "formation_energy_eV_per_atom": -0.488, "structure_is_from": "the Materials Project"}, {"formula": "Sc6Fe23", "space_group": "Fm-3m", "share_of_atoms": 0.161, "formation_energy_eV_per_atom": -0.105, "structure_is_by_analogy": true}, {"formula": "Fe", "share_of_atoms": 0.072}], "energy_above_that_mixture_meV_per_atom": 153}, "structure": {"cell": {"a": 4.511, "c": 3.604}, "sites": [["Sc", "2e", 0, 0.5, 0.5], ["Fe", "1a", 0, 0, 0], ["Ni", "1c", 0.5, 0.5, 0], ["C", "1b", 0, 0, 0.5]], "relaxed_in": "r²SCAN", "before_relaxation": {"source": "a calculated one from the Alexandria database", "space_group": "P4/mmm", "cell": {"a": 4.506, "c": 3.57}, "sites": [["Sc", "2e", 0, 0.5, 0.5], ["Fe", "1a", 0, 0, 0], ["Ni", "1c", 0.5, 0.5, 0], ["C", "1b", 0, 0, 0.5]]}}, "notes_on_the_results": {"notes": ["The formation energy is relative to hcp Sc (ferromagnetic in r²SCAN, unlike the real metal; the moments lower that metal by about 40 meV per Sc atom), ferromagnetic bcc Fe, ferromagnetic fcc Ni and graphite."]}, "run_times": {"relaxation_and_ground_state": ["The learned potential PET-OMat, first guess at the structure, which DFT may not use (5 atoms): 7 s on 4 vCPUs (AMD EPYC).", "r²SCAN single point, 20 runs: from 5 s (5 atoms, 432 k-points, light settings) to 33 s (10 atoms, 216 k-points, spin-polarised, light settings) on 4 vCPUs (Intel Xeon), summing to 6.5 min.", "r²SCAN single point, 2 runs (spin-polarised): 20 s (10 atoms, 640 k-points) and 24 s (20 atoms, 108 k-points, light settings) on 16 vCPUs (Intel Xeon).", "r²SCAN relaxation, 4 runs (5 atoms, spin-polarised): from 15 s to 29 s (both of those: 490 k-points, 5 steps) on 4 vCPUs (Intel Xeon), summing to 94 s.", "r²SCAN relaxation, 2 runs (spin-polarised): 6 s (5 atoms, 1,152 k-points, 5 steps) and 26 s (10 atoms, 256 k-points, 6 steps) on 16 vCPUs.", "r²SCAN relaxation, 2 runs (10 atoms, 252 k-points, spin-polarised, 5 steps): 40 to 46 s each on 16 vCPUs.", "r²SCAN single point with band energies (10 atoms, 640 k-points, bands at 160 k-points, spin-polarised): 20 s on 16 vCPUs (Intel Xeon).", "Together these used 81 vCPU-minutes."]}}